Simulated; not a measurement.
{"formula": "Sr2HfIrO6", "space_group": "Fm-3m", "property": "relaxed structure and formation energy", "method": {"name": "r²SCAN", "program": "Our DFT code, and our DFT code for spin–orbit coupling, in r²SCAN's locally collinear form", "known_error": "On oxides and halides in our tests, it missed measured formation enthalpies by 0.07 eV per atom and volumes by 1% on average. Its competing phases and elements may have used any of our builds. Put on one zero, their energies agreed within 0.13 meV per atom in nine of ten, but about one magnetic run in fifty ended in another state."}, "notes": ["A learned potential took the relaxation's first steps, and DFT finished it. No distortion of lower symmetry was looked for, except any that an order of spins or orbitals brings, so the crystal may be unstable against one.", "The values with spin–orbit coupling rest on a further run, with no atom moved and the spins started along c. All the others leave it out. In our tests on six compounds, our DFT code and VASP differed by 0.01 eV per atom on average in the coupling's effect on the formation energy.", "The hull is built from a list of measured and predicted phases of these elements, in the same method. Most of those were relaxed by a learned potential and then loosely by DFT, which in a few left the potential's cell as it was.", "In our tests the cohesive energies of 22 transition metals missed by 0.4 eV per atom on average, and a compound carries its elements' errors in proportion.", "The states at the Fermi level are averaged over about 0.1 eV.", "The formation energy is relative to fcc Sr (ferromagnetic in r²SCAN, unlike the real metal; the moments lower that metal by about 8 meV per Sr atom), hcp Hf, fcc Ir and O₂ molecules.", "Our list of phases has no other structure of this formula, so none was compared.", "Without a U, r²SCAN can turn an insulating oxide or halide with moments into a metal.", "The magnetic orders were compared without spin–orbit coupling, which is strong on Ir, and can change which is lowest.", "r²SCAN can give a metal moments that are too large, or that the real one lacks, and can choose the wrong order."], "caution": "Some of these results are doubtful; see the notes after them.", "values": {"formation_energy_eV_per_atom": -2.735, "energy_above_hull_meV_per_atom": 14, "cohesive_energy_eV_per_atom": 6.15, "band_gap_eV": 0.0, "states_at_fermi_level_per_eV_per_atom": 0.31, "unenhanced_sommerfeld_coefficient_mJ_per_K2_per_mol_of_atoms": 0.72, "density_g_per_cm3": 8.18, "volume_Å3_per_atom": 13.03, "magnetic_order": "ferromagnetic", "kind_of_order_is_decided_in_this_method": true, "net_moment_μB_per_formula_unit": 1.0, "formation_energy_with_spin_orbit_eV_per_atom": -2.754, "band_gap_with_spin_orbit_eV": 0.0, "states_at_fermi_level_with_spin_orbit_per_eV_per_atom": 0.23, "dimensions_of_bonding": 3, "is_polar": false, "nearest_neighbours_Å": {"Ir–O": 1.98, "Hf–O": 2.04, "Sr–O": 2.85}, "neighbours": {"Sr": "12 O at 2.85 Å [SrO₁₂ cuboctahedron]", "Hf": "6 O at 2.04 Å [HfO₆ octahedron]", "Ir": "6 O at 1.98 Å [IrO₆ octahedron]", "O": "1 Ir at 1.98 Å, 1 Hf at 2.04 Å (Ir–O–Hf 180°) and 4 Sr at 2.85 Å"}, "shortest_distances_of_other_pairs_Å": {"Sr–Hf": 3.49, "Sr–Ir": 3.49}, "lowest_mixture_of_other_formulas": [{"formula": "SrHfO3", "space_group": "Pnma", "share_of_atoms": 0.5, "formation_energy_eV_per_atom": -3.652, "structure_is_from": "the Materials Project"}, {"formula": "SrIrO3", "space_group": "Cmcm", "share_of_atoms": 0.5, "formation_energy_eV_per_atom": -1.845, "structure_is_by_analogy": true}], "energy_above_that_mixture_meV_per_atom": 14}, "structure": {"cell": {"a": 8.049}, "sites": [["Sr", "8c", 0.25, 0.25, 0.25], ["Hf", "4a", 0, 0, 0], ["Ir", "4b", 0.5, 0.5, 0.5], ["O", "24e", 0.2536, 0, 0]], "relaxed_in": "r²SCAN", "before_relaxation": {"source": "a calculated one from the Alexandria database", "space_group": "Fm-3m", "cell": {"a": 8.11}, "sites": [["Sr", "8c", 0.25, 0.25, 0.25], ["Hf", "4a", 0, 0, 0], ["Ir", "4b", 0.5, 0.5, 0.5], ["O", "24e", 0.2528, 0, 0]]}}, "repeats": [{"of": "relaxation and ground state", "report": ["VASP relaxed Sr₂HfIrO₆ again in r²SCAN, from our DFT code's structure but with its own starting spins, with VASP's own PAW files and energies of the elements. Our DFT code's values are in brackets.", "It has space group Fm-3m, with a = 8.049 Å (8.049 Å), and no atom shifted by more than 0.001 Å within the cell.", "Formation energy: −2.752 eV per atom (−2.735).", "Volume: 13.04 Å³ per atom (13.03).", "Gap: 0.00 eV (0.00).", "Net moment: 1.00 μB per formula unit (1.00).", "Largest site moment: 0.46 μB (0.45).", "Magnetism: ferromagnetic, with a net moment of 1.00 μB per formula unit (μ₀M = 0.089 T). The moments within atomic spheres, whose radii are about 0.4 of each atom's shortest bond and so grow with it, are Ir 0.46, O 0.06 μB.", "This is the lowest state found from 15 collinear starts. On the structure relaxed from parallel spins, rougher runs with fewer k-points give the states these energies in meV per Ir, by the share of Ir–Ir pairs that are opposed: parallel, 0; 1/4 at 5.69 Å, +17.6; half at 5.69 Å (0.3 μB on Ir), +30; 2/3 at 5.69 Å (0.2 μB on Ir), +37. With the full k-points, and relaxed only where that promised a gain, the best other state of short period (half at 5.69 Å) lies 23 meV per Ir higher. An order that turns over less often, as with two layers up and two down, or unevenly, as with one spin in four, lies closer to parallel spins, at +19.8 meV per Ir with the full k-points, but isn't counted as the best other state. The list leaves out the state without moments, which lies at +39.", "The Ir ions lie on a symmetry axis with their d level partly filled. Uniform strains that split it led to no clearly lower state, but no run started from a Jahn–Teller distortion that alternates from ion to ion. So r²SCAN could have missed a gap that needs such a distortion, or an order of the orbitals or charges."], "run_times": {"this_calculation": ["The learned potential PET-OMat, finite-difference Hessian to precondition DFT's relaxation, 3 runs (10 atoms): 8 to 11 s each on 4 vCPUs (Intel Xeon), summing to 28 s."]}}], "notes_on_the_results": {"notes": ["Through its 12 O, Sr shares faces with 6 Sr, 4 Hf and 4 Ir, and corners with 12 Sr. Through its 6 O, Hf shares faces with 8 Sr, and corners with 6 Ir. Through its 6 O, Ir shares faces with 8 Sr, and corners with 6 Hf.", "The Ir ions lie on a symmetry axis and, by a rough count from the net moment, may have their d level partly filled. Uniform strains that split it led to no clearly lower state, but no run started from a Jahn–Teller distortion that alternates from ion to ion. So r²SCAN could have missed a gap that needs such a distortion, or an order of the orbitals or charges.", "Spin–orbit coupling takes its largest spin moment from 0.46 to 0.24 μB.", "The run with the coupling was started afresh, and also from larger moments. The starts ended within 0.1 meV per atom of each other, and the first is given.", "With spin–orbit coupling, Ir's spin density can point many ways within each atom, and r²SCAN has no unique form for that. The run with it takes the locally collinear form, which follows the spin's direction at each point. The gap and Ir's spin can depend strongly on that choice, and on the code. The projected form, which is our DFT code's default and takes only the spin along one axis, tends to give narrower gaps, and the multicollinear form wider ones. None is known to be the most accurate. We haven't tested this form's energies or densities of states against another code."]}, "run_times": {"relaxation_and_ground_state": ["The learned potential PET-MAD, first guess at the structure, which DFT may not use (10 atoms): 12 s on 4 vCPUs (AMD EPYC).", "Our DFT code, r²SCAN single point, 19 runs: from 5 s (10 atoms, 5×5×5 k-mesh, spin-polarised, light settings) to 19 s (10 atoms, 1,024 k-points, spin-polarised) on 4 vCPUs (AMD EPYC), summing to 3.2 min.", "Our DFT code, r²SCAN single point, 3 runs (spin-polarised): from 15 s (40 atoms, 64 k-points, light settings) to 59 s (40 atoms, 256 k-points) on 16 vCPUs (AMD EPYC), summing to 1.8 min.", "Our DFT code, r²SCAN relaxation (10 atoms, 7×7×7 k-mesh, spin-polarised, 5 steps): 9 s on 16 vCPUs (AMD EPYC).", "Our DFT code, r²SCAN single point with band energies (10 atoms, 1,024 k-points, bands at 72 k-points, spin-polarised): 11 s on 16 vCPUs (AMD EPYC).", "Our DFT code, r²SCAN single point with band energies (10 atoms, 1,024 k-points, bands at 5 k-points, spin-polarised): 21 s on 4 vCPUs (AMD EPYC).", "Our DFT code, r²SCAN single point (10 atoms, 5×5×5 k-mesh, with the density of states on a finer mesh, spin-polarised): 21 s on 4 vCPUs (Intel Xeon).", "Our DFT code, r²SCAN+SOC single point, 2 runs (10 atoms, 5×5×5 k-mesh, with the density of states on a finer mesh): 2.5 to 6.8 min each on 4 vCPUs (Intel Xeon).", "Together these used 88 vCPU-minutes."]}}